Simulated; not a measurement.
{"property": "hyperfine couplings of a paramagnetic defect, as ESR and ENDOR would see them", "host": "wurtzite AlN", "formula": "AlN", "defect": "Hf on a site of Al next to O on a site of N", "symbol": "Hf_Al–O_N", "charge": 1, "spin_S": "1/2", "method": "Every coupling is calculated by DFT, and not measured, in the plane-wave PAW program VASP 6.6.1 (a patched build), with the tensors as in Szász, Hornos, Marsman and Gali (Phys. Rev. B 88, 075202). Each is under its method's name: the screened hybrid HSE06; DD-PBE0, an unscreened hybrid with a share of 1/ε∞ = 0.236 of exact exchange (with ε∞ from r²SCAN in our DFT code); the meta-GGA r²SCAN; or the GGA PBEsol. With less exact exchange a trapped carrier tends to spread further. The cell has 160 sites, on r²SCAN's lattice from our DFT code, with the Γ point alone, a cutoff of 400 eV and the PAW files Al_GW, Hf_sv, N and O. The starting structure and the spin came from an earlier search over sites, shapes and spins, in r²SCAN and HSE06 in our DFT code. HSE06 relaxed it at that spin, aiming at forces under 0.05 eV/Å. Each method was then made self-consistent at that one structure and spin, from HSE06's orbitals. To show the one k-point's error, which is probably smaller in the hybrids, PBEsol was also run on a 2×2×2 Monkhorst–Pack mesh. The contact term includes VASP's perturbative term for the core's polarisation at N and O, which VASP finds with a GGA's potential in every method. It leaves out the frozen core's polarisation at Al and Hf. No quadrupole coupling is given for Hf, as the field gradient there depends too much on the PAW file or on spin–orbit coupling. The calculation is scalar-relativistic, with no spin–orbit coupling, and so has no g shift and no orbital term. It has no vibrations either. Nuclear spins, moments and abundances are from EasySpin's table, after Stone (IAEA INDC(NDS)-0658 and 0650).", "lab_check": "Couplings of a host's own d metal, or of a guest like it, with spin in its d shell are hardly checked, and may be as poor as those of other transition metals. For transition-metal guests' own nuclei, the method missed its check against 28 measured couplings: HSE06's median error in a coupling's size was 39%, with 8 within 30%. DD-PBE0's was 39%, r²SCAN's 51% and PBEsol's 48%. Even the 16 d³ and d⁵ ions of V to Fe, which have little orbital moment, were all too small in size in HSE06, by 30 to 57%. The 5 d⁷ and d⁸ ions of Co, Ni and Cu, whose orbital term is left out, were all too large, by 15 to 216%. For nuclei other than transition-metal guests' own, the method passed its check against 73 measured couplings of 45 centres: HSE06's median error in a coupling's size was 7%, with 65 within 30%. DD-PBE0's was 7%, r²SCAN's 10% and PBEsol's 19%. HSE06's median error in 16 measured quadrupole couplings' sizes was 8%, and 58 of 71 centres had the point group of their source's model. Signs weren't checked, and many of the measured values were read from abstracts or from others' tables. Another 8 measured centres have no finished calculation.", "known_error": "In tests in HSE06 on a few centres, the largest coupling of the atom with the most spin changed by up to 7% in a cell twice as large (5 centres, in SiC, AlN, Si₃N₄ and HfO₂), by up to 3% with a higher cutoff and finer grids (9 centres), and by under 1% when relaxed further (10). In the first two of those tests, weaker couplings changed by up to 11% and 6%. All of those were at the Γ point. For five more centres in smaller cells of InGaZnO₄, In₂O₃ and ZnO, three of them at a mean-value point, the higher cutoff and finer grids changed none by over 4%. In narrower gaps the spin reaches further, and the errors are larger: for Se⁺ in Si, in PBEsol, 512 sites on a mesh changed the nearest Si's coupling by about 20%, and a weaker one by over a factor of two. Each PAW file was tested on a few small radicals or free ions, against all-electron X2C in PySCF in the same functional, with the coupling's operator by our own code. Each isotope below has VASP's error in a for the worst test with s-like spin, and for the worst with pure p or d spin, whose a comes from polarisation alone, where there was such a test. Those errors are percentages of the all-electron HSE06 value, and a positive one lies on the side away from zero. With p or d spin, much of r²SCAN's and PBEsol's difference from HSE06 in a is this error in the core's treatment, so b and the atoms' spins compare the functionals more fairly. The field gradients weren't tested in that way. Quadrupole couplings of B, Zn, Ga, Ge and In may be somewhat off. Searching 61 defects again, with three times the random moves, found a lower state at 7 of their 183 stable charges (4%).", "definitions": "Couplings are for H = S·A·I, with the state's whole spin S, and include the sign of the isotope's magnetic moment. The isotropic part a is the contact term. The axial part b is half of the dipolar principal value of largest size, so an axial tensor has a + 2b along its axis and a − b across it. At g = 2, 28.0 MHz splits a line by 1 mT. Vzz is the electric field gradient's principal value of largest size, and η is |Vxx − Vyy|/|Vzz|. In the methods other than HSE06, b and Vzz are from the principal values whose axes lie nearest to HSE06's. An atom's spin is the net spin, in electrons, of all the space that is nearer to it than to any other atom, so a vacancy's is shared among its neighbours. The parts by angular momentum are those within its PAW sphere, which misses much of a diffuse orbital and can take in some of a neighbour's. Places are in Å from the defect's middle. They and the axes are in the Cartesian frame of the primitive cell below. A small v is a vacancy.", "notes": ["Spin lies in the d shell of Hf. Except in high-spin d⁵ and octahedral d³, the missing orbital term can change its couplings by up to a factor of three, or even their sign.", "The quadrupole coupling of Al may be somewhat too small, through its PAW file."], "structure_in_HSE06": {"in_words": "One Hf lies on a 4-fold site of Al, with 3 N at 1.99 to 2.10 Å and 1 O at 2.13 Å. One O lies 0.35 Å from a 4-fold site of N, with 3 Al at 1.86 to 2.02 Å and 1 Hf at 2.13 Å. Those two atoms are 2.13 Å apart.", "atoms_as_element_x_y_z_spin": ["Hf 0.92 -0.38 0.38 0.35", "O -0.92 0.38 -0.38 0.09", "Al -2.32 -0.55 0.40 0.00", "Al -0.71 0.40 -2.24 0.00", "N 2.62 0.45 -0.23 0.01", "Al -0.57 2.19 0.46 0.19", "N 0.95 -0.53 2.41 0.03", "N 0.89 -2.40 -0.20 0.04"]}, "spin_on_all_atoms_by_element": {"HSE06": {"Al": 0.32, "Hf": 0.35, "N": 0.24, "O": 0.09}, "DD-PBE0": {"Al": 0.32, "Hf": 0.34, "N": 0.24, "O": 0.09}, "r²SCAN": {"Al": 0.32, "Hf": 0.34, "N": 0.25, "O": 0.09}, "PBEsol": {"Al": 0.33, "Hf": 0.31, "N": 0.27, "O": 0.09}, "PBEsol on the mesh": {"Al": 0.32, "Hf": 0.33, "N": 0.26, "O": 0.09}}, "isotopes": {"¹⁷⁷Hf": {"I": "7/2", "γ/2π_MHz/T": 1.728, "Q_barn": 3.37, "natural_abundance_percent": 18.6, "tests_on_radicals": {"with pure d spin": "none", "with s-like spin": {"all_electron_a_in_HSE06_MHz": 511, "VASP's_error_percent": {"HSE06": 10, "r²SCAN": 10, "PBEsol": 12}}, "VASP's_error_in_b_in_HSE06_percent": -7}}, "¹⁷O": {"I": "5/2", "γ/2π_MHz/T": -5.774, "Q_barn": -0.0256, "natural_abundance_percent": 0.038, "tests_on_radicals": {"with s-like spin": {"all_electron_a_in_HSE06_MHz": -275, "VASP's_error_percent": {"HSE06": 3, "r²SCAN": 15, "PBEsol": 6}}, "with pure p spin": {"all_electron_a_in_HSE06_MHz": -58.8, "VASP's_error_percent": {"HSE06": 5, "r²SCAN": 69, "PBEsol": 19}}, "VASP's_error_in_b_in_HSE06_percent": 2}}, "²⁷Al": {"I": "5/2", "γ/2π_MHz/T": 11.103, "Q_barn": 0.1466, "natural_abundance_percent": 100.0, "tests_on_radicals": {"with s-like spin": {"all_electron_a_in_HSE06_MHz": 640, "VASP's_error_percent": {"HSE06": -1, "r²SCAN": -5, "PBEsol": 0}}, "with pure p spin": {"all_electron_a_in_HSE06_MHz": -118, "VASP's_error_percent": {"HSE06": 4, "r²SCAN": 11, "PBEsol": -4}}, "VASP's_error_in_b_in_HSE06_percent": 0}}, "¹⁴N": {"I": "1", "γ/2π_MHz/T": 3.078, "Q_barn": 0.02044, "natural_abundance_percent": 99.632, "tests_on_radicals": {"with s-like spin": {"all_electron_a_in_HSE06_MHz": 127, "VASP's_error_percent": {"HSE06": 2, "r²SCAN": 13, "PBEsol": 5}}, "with pure p spin": {"all_electron_a_in_HSE06_MHz": 26.2, "VASP's_error_percent": {"HSE06": 6, "r²SCAN": 67, "PBEsol": 22}}, "VASP's_error_in_b_in_HSE06_percent": 3}}}, "about_the_shells": "No symmetry was imposed on the runs. The approximate point group has those of the crystal's operations that keep the nearby atoms within 0.07 Å (0.2 Å in a flexible network, if its bonds match), and the main spins and their couplings within 15%, in HSE06 or on a mesh if one was run. Spins and tensors are averaged over it, since the supercell and its k-point often have less symmetry than the defect. Where they split like nuclei by more than that, the group found is too low. A shell is the nuclei of one element that lie about as far from the defect's middle and whose principal values match within about 5% of the largest, by symmetry or by chance. Its values are their mean, and its place, neighbours and axis are those of one of them. Only the defect's own atoms, those with the most spin and the most strongly coupled are given, and none that lies nearly as close to the defect's image in the next cell. The values are for one frozen structure, whose spin can be gathered on fewer atoms than ESR finds. A real centre that hops or tunnels between like distortions shows their average, and one on another of the host's sites may differ.", "approximate_point_group": "C1", "shells": [{"nucleus": "¹⁷⁷Hf", "count": 1, "role": "the defect's own and the one with the most spin in HSE06", "place_Å": "0.92 -0.38 0.38", "neighbours": "3 N at 1.99 to 2.10 Å and 1 O at 2.13 Å", "spin_on_each_atom": {"HSE06": 0.347, "DD-PBE0": 0.344, "r²SCAN": 0.339, "PBEsol": 0.31, "PBEsol on the mesh": 0.326}, "spin_in_its_sphere_in_HSE06": {"s": 0.006, "p": 0.015, "d": 0.203}, "isotropic_a_MHz": {"HSE06": 186, "DD-PBE0": 186, "r²SCAN": 188, "PBEsol": 181, "PBEsol on the mesh": 171}, "axial_b_MHz": {"HSE06": 26.6, "DD-PBE0": 26.7, "r²SCAN": 25.9, "PBEsol": 23.9, "PBEsol on the mesh": 25.7}, "principal_values_in_HSE06_MHz": [239, 164, 154], "axis_of_b_in_HSE06": "-0.02 0.96 0.29"}, {"nucleus": "¹⁷O", "count": 1, "role": "the defect's own", "place_Å": "-0.92 0.38 -0.38", "from_the_nearest_atom_with_the_most_spin_Å": 2.13, "neighbours": "3 Al at 1.86 to 2.02 Å and 1 Hf at 2.13 Å", "spin_on_each_atom": {"HSE06": 0.093, "DD-PBE0": 0.093, "r²SCAN": 0.093, "PBEsol": 0.091, "PBEsol on the mesh": 0.093}, "spin_in_its_sphere_in_HSE06": {"s": 0.007, "p": 0.041}, "isotropic_a_MHz": {"HSE06": -71.0, "DD-PBE0": -71.3, "r²SCAN": -76.7, "PBEsol": -75.5, "PBEsol on the mesh": -65.3}, "core's_part_of_a_in_HSE06_MHz": 6.58, "axial_b_MHz": {"HSE06": -10.2, "DD-PBE0": -10.2, "r²SCAN": -10.2, "PBEsol": -9.43, "PBEsol on the mesh": -9.89}, "principal_values_in_HSE06_MHz": [-91.3, -61.0, -60.6], "axis_of_b_in_HSE06": "0.41 0.73 0.55", "quadrupole_coupling_eQVzz/h_MHz": {"HSE06": -1.52, "DD-PBE0": -1.51, "r²SCAN": -1.46, "PBEsol": -1.35, "PBEsol on the mesh": -1.4}, "η_in_HSE06": 0.58}, {"nucleus": "²⁷Al", "count": 1, "place_Å": "-0.57 2.19 0.46", "from_the_nearest_atom_with_the_most_spin_Å": 2.97, "neighbours": "3 N at 1.89 to 1.90 Å and 1 O at 2.02 Å", "spin_on_each_atom": {"HSE06": 0.186, "DD-PBE0": 0.187, "r²SCAN": 0.185, "PBEsol": 0.172, "PBEsol on the mesh": 0.177}, "spin_in_its_sphere_in_HSE06": {"s": 0.01, "p": 0.028, "d": 0.016}, "isotropic_a_MHz": {"HSE06": 85.0, "DD-PBE0": 86.3, "r²SCAN": 90.9, "PBEsol": 98.6, "PBEsol on the mesh": 93.7}, "axial_b_MHz": {"HSE06": 14.0, "DD-PBE0": 14.1, "r²SCAN": 14.1, "PBEsol": 12.8, "PBEsol on the mesh": 13.5}, "principal_values_in_HSE06_MHz": [113, 71.0, 70.9], "axis_of_b_in_HSE06": "-0.61 0.79 -0.11", "quadrupole_coupling_eQVzz/h_MHz": {"HSE06": 12.3, "DD-PBE0": 12.3, "r²SCAN": 11.9, "PBEsol": 11.8, "PBEsol on the mesh": 11.8}, "η_in_HSE06": 0.2}, {"nucleus": "¹⁴N", "count": 1, "place_Å": "0.93 3.12 -0.21", "from_the_nearest_atom_with_the_most_spin_Å": 3.55, "neighbours": "4 Al at 1.88 to 1.89 Å", "spin_on_each_atom": {"HSE06": 0.061, "DD-PBE0": 0.061, "r²SCAN": 0.063, "PBEsol": 0.06, "PBEsol on the mesh": 0.06}, "spin_in_its_sphere_in_HSE06": {"s": 0.01, "p": 0.03}, "isotropic_a_MHz": {"HSE06": 28.8, "DD-PBE0": 29.0, "r²SCAN": 31.3, "PBEsol": 30.6, "PBEsol on the mesh": 26.6}, "core's_part_of_a_in_HSE06_MHz": -1.84, "axial_b_MHz": {"HSE06": 2.43, "DD-PBE0": 2.44, "r²SCAN": 2.55, "PBEsol": 2.23, "PBEsol on the mesh": 2.37}, "principal_values_in_HSE06_MHz": [33.7, 26.5, 26.3], "axis_of_b_in_HSE06": "0.11 0.94 -0.31", "quadrupole_coupling_eQVzz/h_MHz": {"HSE06": 0.2, "DD-PBE0": 0.2, "r²SCAN": 0.22, "PBEsol": 0.2, "PBEsol on the mesh": 0.2}, "η_in_HSE06": 0.73}, {"nucleus": "²⁷Al", "count": 1, "place_Å": "0.92 4.90 0.41", "from_the_nearest_atom_with_the_most_spin_Å": 5.28, "neighbours": "4 N at 1.88 to 1.90 Å", "spin_on_each_atom": {"HSE06": 0.01, "DD-PBE0": 0.01, "r²SCAN": 0.01, "PBEsol": 0.011, "PBEsol on the mesh": 0.01}, "spin_in_its_sphere_in_HSE06": {"s": 0.003, "p": 0.003, "d": 0.001}, "isotropic_a_MHz": {"PBEsol": 35.3, "PBEsol on the mesh": 27.6}, "axial_b_MHz": {"HSE06": 1.47, "DD-PBE0": 1.48, "r²SCAN": 1.52, "PBEsol": 1.44, "PBEsol on the mesh": 1.49}, "principal_values_in_HSE06_MHz": [30.5, 26.2, 25.9], "axis_of_b_in_HSE06": "-0.06 0.78 0.62", "quadrupole_coupling_eQVzz/h_MHz": {"HSE06": -1.78, "DD-PBE0": -1.78, "r²SCAN": -1.76, "PBEsol": -1.8, "PBEsol on the mesh": -1.65}, "η_in_HSE06": 0.84}, {"nucleus": "¹⁴N", "count": 1, "place_Å": "-0.65 2.20 2.36", "from_the_nearest_atom_with_the_most_spin_Å": 3.61, "neighbours": "4 Al at 1.88 to 1.90 Å", "spin_on_each_atom": {"HSE06": 0.057, "DD-PBE0": 0.057, "r²SCAN": 0.059, "PBEsol": 0.056, "PBEsol on the mesh": 0.057}, "spin_in_its_sphere_in_HSE06": {"s": 0.008, "p": 0.025}, "isotropic_a_MHz": {"HSE06": 25.2, "DD-PBE0": 25.3, "PBEsol": 27.4, "PBEsol on the mesh": 24.3}, "core's_part_of_a_in_HSE06_MHz": -1.51, "axial_b_MHz": {"HSE06": 2.06, "DD-PBE0": 2.07, "r²SCAN": 2.18, "PBEsol": 1.89, "PBEsol on the mesh": 2.01}, "principal_values_in_HSE06_MHz": [29.4, 23.2, 23.1], "axis_of_b_in_HSE06": "-0.39 0.59 0.71", "quadrupole_coupling_eQVzz/h_MHz": {"HSE06": -0.22, "DD-PBE0": -0.22, "r²SCAN": -0.22, "PBEsol": -0.22, "PBEsol on the mesh": -0.19}, "η_in_HSE06": 0.9}, {"nucleus": "²⁷Al", "count": 1, "place_Å": "-2.20 3.09 2.92", "from_the_nearest_atom_with_the_most_spin_Å": 5.32, "neighbours": "4 N at 1.88 to 1.90 Å", "spin_on_each_atom": {"HSE06": 0.01, "DD-PBE0": 0.01, "r²SCAN": 0.011, "PBEsol": 0.011, "PBEsol on the mesh": 0.011}, "spin_in_its_sphere_in_HSE06": {"s": 0.003, "p": 0.003, "d": 0.001}, "isotropic_a_MHz": {"HSE06": 25.0, "DD-PBE0": 25.2, "r²SCAN": 27.3, "PBEsol": 30.4, "PBEsol on the mesh": 26.3}, "axial_b_MHz": {"HSE06": 1.67, "DD-PBE0": 1.68, "r²SCAN": 1.76, "PBEsol": 1.63, "PBEsol on the mesh": 1.79}, "principal_values_in_HSE06_MHz": [28.3, 23.4, 23.2], "axis_of_b_in_HSE06": "0.94 -0.33 -0.10", "quadrupole_coupling_eQVzz/h_MHz": {"HSE06": 1.75, "DD-PBE0": 1.75, "r²SCAN": 1.73, "PBEsol": 1.7, "PBEsol on the mesh": 1.68}, "η_in_HSE06": 0.11}, {"nucleus": "¹⁴N", "count": 1, "place_Å": "0.89 -2.40 -0.20", "from_the_nearest_atom_with_the_most_spin_Å": 2.1, "neighbours": "3 Al at 1.87 to 1.90 Å and 1 Hf at 2.10 Å", "spin_on_each_atom": {"HSE06": 0.041, "DD-PBE0": 0.041, "r²SCAN": 0.044, "PBEsol": 0.044, "PBEsol on the mesh": 0.045}, "spin_in_its_sphere_in_HSE06": {"s": 0.004, "p": 0.019}, "isotropic_a_MHz": {"HSE06": 13.5, "DD-PBE0": 13.4, "r²SCAN": 15.5, "PBEsol": 14.8, "PBEsol on the mesh": 11.5}, "core's_part_of_a_in_HSE06_MHz": -1.32, "axial_b_MHz": {"HSE06": 1.84, "DD-PBE0": 1.85, "r²SCAN": 1.96, "PBEsol": 1.8, "PBEsol on the mesh": 1.94}, "principal_values_in_HSE06_MHz": [17.1, 11.7, 11.6], "axis_of_b_in_HSE06": "0.50 0.81 0.31", "quadrupole_coupling_eQVzz/h_MHz": {"HSE06": -0.8, "DD-PBE0": -0.8, "r²SCAN": -0.78, "PBEsol": -0.71, "PBEsol on the mesh": -0.76}, "η_in_HSE06": 0.24}], "agreement_between_methods": {"about": "Each is against HSE06. The overlap is 1 − Σ|s − s′|/Σ(|s| + |s′|) over all atoms, and is 1 where their spins are the same. The counts and the mean are over the shells above that have a principal value of 5 MHz or more in HSE06, and the mean is of the changes' sizes, in the principal value whose axis lies nearest to that of HSE06's largest. DD-PBE0 has nearly HSE06's share of exact exchange in this host, so their agreement is little test.", "DD-PBE0": {"overlap_of_the_atoms'_spins": 1.0, "shells_with_the_same_sign_of_a": "8 of 8", "same_strongest_shell": true, "mean_change_in_the_largest_principal_value_percent": 1}, "r²SCAN": {"overlap_of_the_atoms'_spins": 0.98, "shells_with_the_same_sign_of_a": "8 of 8", "same_strongest_shell": true, "mean_change_in_the_largest_principal_value_percent": 7}, "PBEsol": {"overlap_of_the_atoms'_spins": 0.94, "shells_with_the_same_sign_of_a": "8 of 8", "same_strongest_shell": true, "mean_change_in_the_largest_principal_value_percent": 10}}, "host_crystal": {"space_group": "P6_3mc", "primitive_cell_Å": ["3.1071 0.0000 0.0000", "-1.5536 2.6908 0.0000", "0.0000 0.0000 4.9789"], "supercell_matrix": [[-4, 0, 0], [1, -2, 2], [2, 5, 0]], "nearest_image_Å": 12.4}, "run_times": ["a rough start in PBEsol or PBEsol+U, an HSE06 relaxation, and the couplings in HSE06 and then in the three other methods, and in PBEsol on a mesh, in VASP (160 atoms): 3,453 s on 16 vCPUs (AMD EPYC)."]}